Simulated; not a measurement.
{"formula": "ZnTe", "space_group": "F-43m", "property": "the optical frequencies, with the atoms that move in each", "method": {"name": "lattice dynamics at Γ, starting from the crystal as relaxed in PBE+D3", "program": "our DFT code", "run_in": "PBE+D3", "as_run": ["Our DFT code calculated the vibrations at Γ by perturbation theory in PBE+D3, for the relaxed crystal."], "in_general": "The harmonic frequencies at the zone centre of the primitive cell are calculated in the ground state's own method and magnetic order, for a metal or an insulator. They leave out the longitudinal shift, anharmonicity and the rest of the zone, so they can't show that a crystal is stable. Against 15 or more crystals' measurements, r²SCAN's and HSE06's highest frequency was typically 2 or 3% off, more if soft. Our DFT code gives the force constants, or VASP the forces on displaced atoms, from which our own scripts take them. The scripts impose the crystal's symmetry and the acoustic sum rule, and find the modes."}, "notes": ["Our DFT code calculated the vibrations at Γ by perturbation theory in PBE+D3, for the relaxed crystal."], "values": {"lowest_optical_vibration_at_Γ_in_cm⁻¹": 182, "highest_vibration_at_Γ_without_the_longitudinal_shift_in_cm⁻¹": 182}, "structure": {"cell": {"a": 6.086}, "sites": [["Zn", "4a", 0, 0, 0], ["Te", "4c", 0.25, 0.25, 0.25]], "relaxed_in": "PBE+D3", "starting_structure": "a measured one from the Crystallography Open Database"}, "notes_on_the_results": {"notes": ["Optical vibrations at Γ in cm⁻¹: 182 (×3). Its kinetic energy is 66% Zn and 34% Te. In a polar crystal these are the transverse frequencies.", "Each element's frequency in cm⁻¹, if one of its atoms moved in every primitive cell, all in step, with the other atoms held, as a root mean square over sites and directions: Zn 148 and Te 106. The root mean square of all the frequencies at Γ, with the three acoustic ones as zero, is 128 cm⁻¹."]}, "run_times": {"this_calculation": ["Our DFT code, PBE+D3 DFPT Γ-point phonons with their ground state (2 atoms, 7×7×7 k-mesh): 3 s on 4 vCPUs (AMD EPYC)."]}}